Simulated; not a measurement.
{"formula": "Be2TeSe", "space_group": "I-42d", "property": "Seebeck coefficient against doping and temperature", "of": {"carriers": "electrons"}, "method": {"name": "Boltzmann equation at a constant relaxation time, on r²SCAN's bands with spin–orbit coupling", "program": "The DFT code and BoltzTraP2 26.3.1"}, "notes": ["BoltzTraP2 interpolated the bands from 222 k-points that symmetry leaves distinct, and misses further points near the edges by about 1 meV.", "Each mass is that of one parabolic band with as many electrons and the same conductivity or Seebeck coefficient.", "The values without an axis are for grains of all orientations side by side.", "While one sign of carrier conducts, the coefficient depends on how the relaxation time changes with energy, and not on its length. The second set of values has scattering in proportion to the density of states, which in doped crystals missed measurements by more, nearly always falling short, and sometimes had the wrong sign.", "The highest power factor is sought among the dopings of 10¹⁷ to 10²¹ per cm³ that give the coefficient the carriers' own sign, and leave the Fermi level within 0.5 eV of the gap.", "Doping only moves the Fermi level in the static crystal's bands, which is crude at 10²¹ per cm³. Phonon drag and polarons are left out, and whether the crystal can be so doped or so heated isn't calculated.", "The remaining notes are on the crystal's structure and ground state.", "The gap in r²SCAN is typically 20 to 30% too narrow, by our tests.", "With spin–orbit coupling a gap in r²SCAN is usually too narrow, so it needn't be nearer the real one than the gap without."], "caution": "Some of these results are doubtful; see the notes after them.", "structure": {"cell": {"a": 5.412, "c": 10.811}, "sites": [["Be", "8d", 0.2779, 0.25, 0.125], ["Te", "4a", 0, 0, 0], ["Se", "4b", 0, 0, 0.5]], "relaxed_in": "r²SCAN", "starting_structure": "a calculated one from the Alexandria database"}, "values": {"net_doping_per_cm3": [1e+18, 1e+19, 1e+20, 1e+21], "seebeck_coefficient_microvolt_per_K": {"300 K": [-477, -282, -111, -28], "600 K": [-567, -370, -183, -54], "900 K": [-621, -424, -232, -81]}, "seebeck_coefficient_with_scattering_by_density_of_states_microvolt_per_K": {"300 K": [-425, -234, -77, -11], "600 K": [-516, -320, -138, -23], "900 K": [-567, -370, -181, -39]}, "seebeck_coefficient_by_axis_microvolt_per_K": {"a": {"300 K": [-476, -281, -111, -29], "600 K": [-568, -370, -184, -58], "900 K": [-623, -425, -233, -86]}, "c": {"300 K": [-479, -283, -111, -24], "600 K": [-567, -370, -182, -48], "900 K": [-619, -421, -229, -73]}}, "conductivity_over_relaxation_time_1e18_per_ohm_m_s": {"300 K": [0.076, 0.76, 7.5, 62], "600 K": [0.074, 0.74, 7.2, 61], "900 K": [0.071, 0.7, 6.9, 59]}, "conductivity_over_relaxation_time_by_axis_1e18_per_ohm_m_s": {"a": {"300 K": [0.077, 0.76, 7.5, 63], "600 K": [0.074, 0.74, 7.2, 62], "900 K": [0.071, 0.71, 6.9, 61]}, "c": {"300 K": [0.076, 0.76, 7.5, 61], "600 K": [0.074, 0.74, 7.3, 59], "900 K": [0.07, 0.7, 6.9, 56]}}, "fermi_level_above_the_conduction_band_bottom_eV": {"300 K": [-0.08, -0.01, 0.08, 0.37], "600 K": [-0.21, -0.09, 0.05, 0.36], "900 K": [-0.37, -0.19, 0.01, 0.35]}, "conductivity_mass_in_electron_masses": {"300 K": [0.37, 0.37, 0.38, 0.45], "600 K": [0.38, 0.38, 0.39, 0.46], "900 K": [0.4, 0.4, 0.41, 0.48]}, "seebeck_mass_in_electron_masses": {"300 K": [0.88, 0.88, 0.88, 0.92], "600 K": [0.89, 0.89, 0.89, 0.92], "900 K": [0.9, 0.9, 0.9, 0.95]}, "highest_power_factor_over_relaxation_time_1e10_W_per_m_K2_s": {"300 K": 9.4, "600 K": 26, "900 K": 45}, "doping_at_that_power_factor_per_cm3": {"300 K": 7e+19, "600 K": 2e+20, "900 K": 4e+20}, "seebeck_coefficient_at_that_power_factor_microvolt_per_K": {"300 K": -130, "600 K": -135, "900 K": -139}, "gap_of_these_bands_eV": 2.43}, "ground_state": {"method": "r²SCAN", "program": "dft", "energy_above_hull_meV_per_atom": 28, "magnetic_order": "none"}, "notes_on_the_results": {"notes": ["The bands have a gap of 2.43 eV, against a gap of 2.62 eV without spin–orbit coupling.", "Within 0.3 eV of their bottom, the conduction bands have minima at Γ (one valley) and at the zone-boundary point k = (0, 0, 1) (one valley, shared by 2 bands). Here k is in the reciprocal axes of the conventional cell. Valleys with a barrier of under 15 meV between them count as one."], "on_the_method": {"known_error": "In our only tests with gaps over 1 eV in r²SCAN, on three oxides and TiCoSb, whose gaps reach 2.2 eV, it fell short of all 14 measured coefficients, typically by a third."}}, "run_times": {"this_property": ["r²SCAN+SOC single point with band energies, 3 runs (8 atoms, 75 k-points): from 12 s (bands at 30 k-points) to 24 s (bands at 108 k-points) on 16 vCPUs (AMD EPYC), summing to 58 s.", "r²SCAN+SOC single point with band energies (8 atoms, 75 k-points, bands at 6 k-points): 19 s on 4 vCPUs (AMD EPYC).", "BoltzTraP2, band interpolation and Boltzmann transport (8 atoms, 18 bands, 222 irreducible k-points): 13 s on 4 vCPUs (Intel Xeon).", "BoltzTraP2, band interpolation and search for valleys (8 atoms, 18 bands, 222 irreducible k-points): 12 s on 4 vCPUs (Intel Xeon).", "Together these used 18 vCPU-minutes."]}}